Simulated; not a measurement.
{"formula": "Sr2Mn2CuAs2O2", "space_group": "I-4m2", "property": "relaxed structure and formation energy", "method": {"name": "r²SCAN", "program": "dft", "known_error": "On magnetic metals in our tests, it missed measured formation enthalpies by 0.08 eV per atom and volumes by 2% on average. Its competing phases and elements may have used one too. Put on one zero, their energies agreed within 0.13 meV per atom in nine of ten, but about one magnetic run in fifty ended in another state."}, "notes": ["A learned potential took the relaxation's first steps, and DFT finished it. No distortion of lower symmetry was looked for, except any that an order of spins or orbitals brings, so the crystal may be unstable against one.", "The hull is built from a list of measured and predicted phases of these elements, in the same method. Most of those were relaxed by a learned potential and then loosely by DFT, which in a few left the potential's cell as it was.", "In our tests the cohesive energies of 22 transition metals missed by 0.4 eV per atom on average, and a compound carries its elements' errors in proportion.", "The states at the Fermi level are averaged over about 0.1 eV.", "A label such as Mn1 counts that element's sites, in the structure's order.", "Our list of phases has no other structure of this formula, so none was compared.", "The relaxed crystal is itself among the listed phases, one from the Materials Project.", "r²SCAN can give a metal moments that are too large, or that the real one lacks, and can choose the wrong order."], "structure": {"cell": {"a": 4.059, "c": 18.593}, "sites": [["Sr", "4e", 0, 0, 0.4099], ["Mn", "2a", 0, 0, 0], ["Mn", "2c", 0, 0.5, 0.25], ["Cu", "2d", 0, 0.5, 0.75], ["As", "4e", 0, 0, 0.1706], ["O", "4f", 0, 0.5, 0.5004]], "relaxed_in": "r²SCAN", "before_relaxation": {"source": "a calculated one from the Materials Project", "space_group": "I-4m2", "cell": {"a": 4.13, "c": 18.85}, "sites": [["Sr", "4e", 0, 0, 0.4104], ["Mn", "2a", 0, 0, 0], ["Mn", "2c", 0, 0.5, 0.25], ["Cu", "2d", 0, 0.5, 0.75], ["As", "4e", 0, 0, 0.1679], ["O", "4f", 0, 0.5, 0.5003]]}}, "values": {"formation_energy_eV_per_atom": -1.599, "energy_above_hull_meV_per_atom": 0, "cohesive_energy_eV_per_atom": 4.42, "band_gap_eV": 0.0, "states_at_fermi_level_per_eV_per_atom": 0.14, "unenhanced_sommerfeld_coefficient_mJ_per_K2_per_mol_of_atoms": 0.33, "density_g_per_cm3": 5.75, "volume_Å3_per_atom": 17.02, "magnetic_order": "ferrimagnetic", "kind_of_order_is_decided_in_this_method": true, "net_moment_μB_per_formula_unit": 0.13, "dimensions_of_bonding": 3, "is_polar": false, "nearest_neighbours_Å": {"Mn–O": 2.03, "Cu–As": 2.51, "Mn–As": 2.51, "Sr–O": 2.63}, "neighbours": {"Sr": "4 O (2 at 2.63 and 2 at 2.64 Å) and 4 As at 3.24 Å [SrO₄As₄ square antiprism]", "Mn1": "4 O at 2.03 Å and 2 As at 3.17 Å [MnO₄As₂ octahedron, uneven bonds]", "Mn2": "4 As at 2.51 Å and 4 Cu at 2.87 Å [MnAs₄ tetrahedron]", "Cu": "4 As at 2.51 Å and 4 Mn at 2.87 Å [CuAs₄ tetrahedron]", "As": "3 Mn (2 at 2.51 and 1 at 3.17 Å), 2 Cu at 2.51 Å and 4 Sr at 3.24 Å", "O": "2 Mn at 2.03 Å (180° apart) and 4 Sr (2 at 2.63 and 2 at 2.64 Å)"}, "shortest_distances_of_other_pairs_Å": {"Sr–Mn": 3.32, "Sr–Sr": 3.35, "Sr–Cu": 3.6}, "lowest_mixture_of_other_formulas": [{"formula": "Sr2Mn3As2O2", "space_group": "I4/mmm", "share_of_atoms": 0.571, "formation_energy_eV_per_atom": -1.668, "structure_is_from": "the Materials Project"}, {"formula": "SrCu2As2", "space_group": "P4/nmm", "share_of_atoms": 0.238, "formation_energy_eV_per_atom": -0.609, "structure_is_by_analogy": true}, {"formula": "Sr4Mn2O7", "space_group": "P2_1/c", "share_of_atoms": 0.103, "formation_energy_eV_per_atom": -2.765, "structure_is_by_analogy": true}, {"formula": "Sr2Mn2O5", "space_group": "Pbam", "share_of_atoms": 0.071, "formation_energy_eV_per_atom": -2.637, "structure_is_from": "the Materials Project"}, {"formula": "Cu", "share_of_atoms": 0.016}], "energy_above_that_mixture_meV_per_atom": -27}, "notes_on_the_results": {"notes": ["Through its 4 As and 4 O, Sr shares faces with 5 Sr and 4 Mn, edges with 2 Mn and 2 Cu, and corners with 8 Sr, 4 Mn and 4 Cu. Through its 2 As and 4 O, Mn1 shares faces with 8 Sr, and corners with 8 Mn (Mn–O/As–Mn 126 to 180°) and 4 Cu. Through its 4 As, Mn2 shares edges with 4 Sr and 4 Cu, and corners with 8 Sr and 8 Mn (Mn–As–Mn 108 to 126°). Through its 4 As, Cu shares edges with 4 Sr and 4 Mn, and corners with 8 Sr, 4 Mn and 4 Cu (Cu–As–Cu 108°).", "The formation energy is relative to fcc Sr (ferromagnetic in r²SCAN, unlike the real metal; the moments lower that metal by about 8 meV per Sr atom), antiferromagnetic δ-Mn (lower in r²SCAN than its usual form), fcc Cu, black As (not its usual form) and O₂ molecules.", "Its electrons could fill whole bands, but these overlap the next by at least 1.92 eV."]}, "run_times": {"relaxation_and_ground_state": ["r²SCAN single point, 7 runs (9 atoms, spin-polarised): from 12 s (64 k-points) to 50 s (576 k-points) on 4 vCPUs (AMD EPYC), summing to 3.8 min.", "r²SCAN single point, 6 runs (spin-polarised, light settings): from 33 s (18 atoms, 196 k-points) to 2.5 min (36 atoms, 144 k-points) on 16 vCPUs (AMD EPYC), summing to 7.3 min.", "r²SCAN relaxation, 2 runs (9 atoms, 243 k-points, spin-polarised, 6 steps): 17 to 18 s each on 16 vCPUs (AMD EPYC).", "r²SCAN single point with band energies (9 atoms, 576 k-points, bands at 157 k-points, spin-polarised): 24 s on 16 vCPUs (AMD EPYC).", "Together these used 2.5 vCPU-hours."]}}